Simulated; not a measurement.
{"formula": "La6Bi3AsTe2", "space_group": "C2/m", "property": "plasma frequency and Fermi velocity", "method": {"name": "r²SCAN+rVV10", "program": "The DFT code and BoltzTraP2 26.3.1", "known_error": "In our tests on 28 metals, its plasma frequencies missed the measured ones by 13% in the median and were mostly too high, most of all in the magnets Fe and FeSn, at 1.7 and 2.6 times the measured."}, "notes": ["BoltzTraP2 interpolated the bands from 384 irreducible k-points. The sums over the Fermi surface are at 300 K, without spin–orbit coupling. The plasma frequency is Drude's, unscreened. All electrons are taken to have one mean free path λ, which isn't calculated. Correlations that make electrons heavier are left out."], "values": {"plasma_frequency_eV": 3.09, "rms_fermi_velocity_1e5_m_per_s": 5.78, "resistivity_times_mean_free_path_1e-16_ohm_m2": 31.0, "lowest_plasma_frequency_eV": 3.06, "highest_plasma_frequency_eV": 3.12, "resistivity_times_mean_free_path_along_best_axis_1e-16_ohm_m2": 30.0, "resistivity_times_mean_free_path_along_worst_axis_1e-16_ohm_m2": 32.6}, "structure": {"cell": {"a": 19.991, "b": 4.592, "c": 9.192, "beta": 102.97}, "sites": [["La", "4i", 0.159, 0, 0.5777], ["La", "4i", 0.165, 0, 0.0857], ["La", "4i", 0.4982, 0, 0.7331], ["Bi", "2a", 0, 0, 0], ["Bi", "4i", 0.3299, 0, 0.665], ["As", "2c", 0, 0, 0.5], ["Te", "4i", 0.3338, 0, 0.166]], "relaxed_in": "r²SCAN+rVV10", "starting_structure": "a calculated one from the Alexandria database"}, "ground_state": {"method": "r²SCAN+rVV10", "program": "dft", "energy_above_hull_meV_per_atom": 25, "magnetic_order": "none"}, "notes_on_the_results": {"notes": ["The plasma frequency is 3.12 eV at 17° from [101], 3.08 along b and 3.06 at 25° from [10−1], with a root mean square of 3.09. On their own k-mesh, these sums have 0.37 states per eV and atom at the Fermi level.", "The resistivity times λ is 30.0 × 10⁻¹⁶ Ω m² along b, 30.5 at 21° from the normal to the ab plane and 32.6 along [10−1], with a harmonic mean of 31.0."]}, "run_times": {"this_property": ["r²SCAN+rVV10 single point with band energies, 5 runs (12 atoms, 135 k-points): from 23 s (bands at 58 k-points) to 50 s (bands at 320 k-points) on 16 vCPUs (AMD EPYC), summing to 3.0 min.", "BoltzTraP2, band interpolation and Boltzmann transport, 3 runs (12 atoms, 4 bands): from 3 s (58 irreducible k-points) to 3 s (384 irreducible k-points) on 4 vCPUs (AMD EPYC), summing to 9 s.", "Together these used 49 vCPU-minutes."]}}